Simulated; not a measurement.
{"formula": "Cu2GeS3", "space_group": "Imm2", "property": "dilute substitutional solute", "of": {"solute": "N", "on_the_site_of": "S"}, "method": {"name": "r²SCAN supercell, relaxed in a fixed cell and corrected for its strain", "program": "dft", "known_error": "In pure non-magnetic metals, plain r²SCAN missed 22 measured heats of solution by 0.13 eV on average and up to 0.5, 32 changes of volume by 0.6 Å³ and up to 3.8, with transition metals' the worst, and 18 bindings with a vacancy by 0.07 eV and up to 0.2, and all three heats at saturation were 0.3 to 0.7 eV too high; no compound was checked."}, "notes": ["One atom of N took the place of one of S in a supercell of 54 atoms that repeats every 11.1 Å, and the atoms were relaxed in the fixed cell. Each of two unlike sites was calculated.", "An element's sites are numbered in the order in which the structure lists them.", "The remaining notes are on the crystal's structure and ground state.", "r²SCAN puts Cu's and Ag's filled d levels too high, so such a compound's gap is typically 0.6 to 1.1 eV too narrow, and can close."], "caution": "Some of these results are doubtful; see the notes after them.", "values": {"replaces": "S", "site": ["S", "2b", 0, 0.5, 0.2591], "heat_of_solution_from_its_element_eV": 0.93, "chemical_potential_of_the_replaced_atom_for_that_heat_from_its_element_eV": -0.6, "heat_of_solution_at_saturation_eV": 1.22, "change_of_volume_Å3_per_solute_atom": -18.9}, "structure": {"cell": {"a": 3.748, "b": 11.105, "c": 5.277}, "sites": [["Cu", "4d", 0, 0.3334, 0], ["Ge", "2a", 0, 0, 0.0304], ["S", "2b", 0, 0.5, 0.2591], ["S", "4d", 0, 0.1678, 0.2562]], "relaxed_in": "r²SCAN", "starting_structure": "a calculated one from the Materials Project"}, "ground_state": {"method": "r²SCAN", "program": "dft", "energy_above_hull_meV_per_atom": 11, "magnetic_order": "none"}, "notes_on_the_results": {"notes": ["Its heat of solution on S1 is 0.93 eV, counted from N₂ molecules. That is for the growth of the host that favours the solute most, with a chemical potential, counted from the element at 0 K, of −0.60 eV for S, in equilibrium with elemental Ge and solid GeS₂ from the Materials Project. The heat would be 1.33 eV on S2. At saturation the heat on S1 is 1.22 eV, with chemical potentials, counted from the elements at 0 K, of −0.29 eV for N and −0.60 eV for S, in equilibrium with elemental Ge, solid GeS₂ from the Materials Project and solid Ge₃N₄ from the Materials Project. The higher the heat at saturation, the less dissolves there. The other elements' sites weren't calculated, and may be cheaper.", "With the N on S1, relaxing moves the nearest atoms: 2 Cu by 0.40 Å inwards; 2 Ge by 0.30 Å inwards. The N ends 0.26 Å off the site, and as nearest neighbours has 2 Ge at 1.91 Å and 2 Cu at 2.06 Å. By the cell's stress and the host's bulk modulus, each atom of N would shrink the crystal by 18.9 Å³, or 104% of a mean atom's volume. For the fixed cell's strain, 0.06 eV has been taken off its energy there. For a large misfit, larger cells changed the heats by up to 0.2 eV in our three tests, and may change them by more. This state has no moments, and no run started with one on the solute.", "On S2 the N would change the volume by −14.9 Å³, and has 1 Ge at 1.80 Å and 3 Cu at 1.95 Å.", "No site between the atoms was calculated. Each cell was relaxed again after the N had been pushed 0.3 Å off its place, so that no symmetry could hold it. That gained no more than 0.02 eV. A lower form may still have been missed. Zero-point motion and the entropy of vibrations are left out.", "Only the neutral solute was calculated. The host's bands only touch or overlap slightly, so the real crystal may have a gap, and a charged solute may then cost less."]}, "run_times": {"this_property": ["Choice of a supercell: 4 s on 16 vCPUs (AMD EPYC).", "r²SCAN single point (6 atoms, 1,296 k-points): 27 s on 4 vCPUs (AMD EPYC).", "r²SCAN single point, 2 runs (6 atoms, 1,296 k-points): 26 s each on 4 vCPUs (AMD EPYC).", "r²SCAN single point, 4 runs (54 atoms): from 35 s (16 k-points, spin-polarised) to 2.4 min (144 k-points) on 16 vCPUs (AMD EPYC), summing to 5.8 min.", "r²SCAN relaxation in a fixed cell, 6 runs (54 atoms, 16 k-points): from 29 s (5 steps) to 80 s (7 steps) on 16 vCPUs (AMD EPYC), summing to 4.8 min.", "Together these used 2.9 vCPU-hours.", "Its runs, timed or not, include those on the perfect crystal, but not any shared ones behind its elements' energies and its competing phases."]}}